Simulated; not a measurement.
{"formula": "Li4PbSnO6", "space_group": "C2", "property": "lattice thermal conductivity", "of": {"temperature_K": 600}, "method": {"name": "the phonons' Boltzmann equation by relaxation times, with three-phonon and isotope scattering, and wave-like tunnelling between branches, on forces from r²SCAN", "program": "The DFT code and phono3py 4.13, with our own scripts for the force constants", "known_error": "In our tests near 300 K, some in PBEsol, crystals that were too anharmonic for this method or had imaginary modes came out at 0.3 to 4 times the measured value."}, "notes": ["Pb and Sn are ordered here on sites with like surroundings, over which a real sample may mix them at random. The conductivity is the ordered model's. Scattering by disorder is left out, so the disordered alloy's may be several times lower, above all where it mixes unlike masses.", "An element's sites are numbered in the order in which the structure lists them.", "Wavevectors q are in the reciprocal axes of the conventional cell. After ≡ comes the shortest equivalent one.", "The vibrations are calculated without spin–orbit coupling, which can shift them with such heavy atoms.", "The remaining notes are on the crystal's structure and ground state.", "The gap in r²SCAN is typically 20 to 30% too narrow, by our tests."], "caution": "Some of these results are doubtful; see the notes after them.", "structure": {"cell": {"a": 5.389, "b": 9.347, "c": 5.264, "beta": 109.71}, "sites": [["Li", "2a", 0, 0, 0], ["Li", "2a", 0, 0.3123, 0], ["Li", "2a", 0, 0.6694, 0], ["Li", "2b", 0, 0.1578, 0.5], ["Pb", "2b", 0, 0.491, 0.5], ["Sn", "2b", 0, 0.8251, 0.5], ["O", "4c", 0.2381, 0.8269, 0.2625], ["O", "4c", 0.232, 0.6648, 0.7428], ["O", "4c", 0.2419, 0.9811, 0.7391]], "relaxed_in": "r²SCAN", "starting_structure": "a calculated one from the Open Quantum Materials Database"}, "values": {"conductivity_W_per_m_K": null}, "ground_state": {"method": "r²SCAN", "program": "dft", "energy_above_hull_meV_per_atom": 10, "magnetic_order": "none"}, "notes_on_the_results": {"notes": ["The conductivity isn't settled, since the fitted force constants give imaginary phonons, among them one of 24i cm⁻¹ at the zone-boundary point q = (1, 0, 0) ≡ (0, 1, 0) (in the Brillouin zone of C2), with 34% of its kinetic energy on Li (18% on Li2 and 13% on Li3), 28% on Sn, 26% on Pb and 12% on O, so the crystal may be unstable at 0 K in this method, though the error from the fit or the k-points can be as large in a soft mode.", "With the imaginary modes simply left out, phono3py gives 1.2 W/(m K) at 600 K, as a mean over directions, with principal values from 1.1 to 1.3. That is by relaxation times and tunnelling, and without four-phonon scattering. It may be far off, and counts as no value. In our test in DFT, five real crystals with modes of up to 110i cm⁻¹ came out at 0.3 to 1.9 times their measured conductivities.", "In its harmonic spectrum, by frozen waves, a mode at Γ or on the zone's boundary is too soft, beside the calculation's noise, to be sure of its frequency or that it's real."]}, "run_times": {"this_property": ["Drawing of randomly displaced supercells: 2 s on 4 vCPUs (AMD EPYC).", "r²SCAN single point, 52 runs: from 5 s (60 atoms, 2×2×2 k-mesh) to 32 s (48 atoms, 12 k-points) on 16 vCPUs, summing to 10 min.", "r²SCAN single point, 94 runs: from 9 s (36 atoms, 6 k-points) to 26 s (48 atoms, 2×2×2 k-mesh) on 4 vCPUs (Intel Xeon), summing to 29 min.", "r²SCAN DFPT permittivity and Born charges with their ground state (12 atoms, 5×5×5 k-mesh, further k-points of its own for the field's response): 19 s on 16 vCPUs (Intel Xeon).", "phono3py, harmonic phonons, after a fit of force constants to given forces (12 atoms, 810 q-points): 2.8 min on 16 vCPUs (AMD EPYC).", "phono3py, phonon Boltzmann transport by relaxation times with three-phonon scattering, after a fit of force constants to given forces (12 atoms, 810 q-points): 6.2 min on 16 vCPUs (AMD EPYC).", "Together these used 7.1 vCPU-hours."]}}